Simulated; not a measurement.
{"formula": "NiPt3Zn", "space_group": "C2/m", "property": "Bader charges", "method": {"name": "r²SCAN, with Bader's analysis of the density", "program": "our DFT code", "known_error": "In our tests on over 100 crystals, our DFT code's and VASP's mean charges of an element differed by 0.01 e in the median, and by about 0.3 e at most, in perchlorates, where our DFT code's match a calculation with all the electrons."}, "notes": ["Sites are numbered by element in the order of the structure's list, and are given only where an element's atoms differ by 0.05 e or more.", "A Bader charge is not an oxidation state: in a salt it's usually smaller, and in an alloy it also counts how the atoms share the space.", "Our own script averages the atoms' charges, and gives any maximum of the density on a bond between two like atoms of a non-metal or metalloid to those atoms.", "Electrons between the atoms, as in an electride, count as an atom's unless the density has a maximum there.", "The values leave out spin–orbit coupling.", "The remaining notes are on the crystal's structure and ground state.", "r²SCAN can give a metal moments that are too large, or that the real one lacks, and can choose the wrong order."], "values": {"mean_charges_e": {"Ni": 0.4, "Pt": -0.36, "Zn": 0.67}, "charges_of_unlike_sites_e": {"Pt1": -0.22, "Pt2": -0.53, "Pt3": -0.32}, "mean_basin_volumes_Å3": {"Ni": 10.4, "Pt": 16.6, "Zn": 10.2}}, "structure": {"cell": {"a": 8.659, "b": 3.791, "c": 8.589, "beta": 91.56}, "sites": [["Ni", "4i", 0.2475, 0, 0.2496], ["Pt", "4i", 0.1556, 0, 0.5581], ["Pt", "4i", 0.348, 0, 0.9479], ["Pt", "4i", 0.4563, 0, 0.6572], ["Zn", "4i", 0.0519, 0, 0.8486]], "relaxed_in": "r²SCAN", "starting_structure": "a calculated one from the Alexandria database"}, "ground_state": {"method": "r²SCAN", "program": "our DFT code", "energy_above_hull_meV_per_atom": 74, "magnetic_order": "ferromagnetic"}, "notes_on_the_results": {"notes": ["The remaining notes are on the crystal's structure and ground state.", "Another structure of this formula, one from Alexandria in space group Cmcm, lies 71 meV per atom below the crystal."]}, "run_times": {"this_property": ["Our DFT code, r²SCAN single point with Bader charges (10 atoms, 648 k-points, spin-polarised): 51 s on 16 vCPUs (AMD EPYC)."]}}